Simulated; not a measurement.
{"formula": "MgNi6Zn6", "space_group": "Immm", "property": "orbital make-up of the electronic states", "method": {"name": "r²SCAN, with Löwdin's projections of the states", "program": "our DFT code", "known_error": "In our tests on 61 crystals, our DFT code and VASP agreed within 0.05 eV on a centre and 1 point on a share nine times in ten, but another choice of orbitals often changes a share by 10 to 60% of itself, and typically moves a centre by 0.1 eV, or by 0.3 for an early metal's d and 0.7 for a metal's p."}, "notes": ["Our DFT code projects the states on free atoms' orbitals, made orthogonal by Löwdin's method, and our own script averages over energy, so counts and shares are approximate.", "A shell's centre is the mean energy of the middle 80% of its filled states, over all its element's atoms, and its marks are the means around their 10% and 90% points. Its count includes its share of the bonds, so a formally empty shell has one too.", "In our tests against measurement (in arXiv:1505.05245 and arXiv:2007.11150), r²SCAN put the d states of Zn and Cd 1.6 to 3.2 eV too high.", "Energies are from the Fermi level, and states are counted down to −12 eV, or −17 for Zn 3d. A shell may have gaps between its marks, so its centre is a mean and needn't be a level. Weight in a distant band can pull a mark far out, and the centre too.", "Densities of states are of both spins, and are converged to about 5%, except beside narrow peaks and in dips. Those at the Fermi level are averaged over about 0.1 eV, so beside a steep edge they take in its tail.", "The rest of the states lies in shells that aren't named, such as most elements' outer s, or in no orbital, as between the atoms. Most metals' empty p shells aren't projected on, so their neighbours' counts and shares take in part of that weight."], "structure": {"cell": {"a": 4.881, "b": 8.072, "c": 8.433}, "sites": [["Mg", "2a", 0, 0, 0], ["Ni", "4h", 0, 0.2654, 0.5], ["Ni", "8k", 0.25, 0.25, 0.25], ["Zn", "4g", 0, 0.3327, 0], ["Zn", "4i", 0, 0, 0.3458], ["Zn", "4j", 0.5, 0, 0.1878]], "relaxed_in": "r²SCAN", "starting_structure": "a calculated one from the Alexandria database"}, "values": {"filled_shells": {"Ni 3d": {"electrons_per_atom": 9.0, "centre_eV": -1.7, "lower_mark_eV": -3.3, "upper_mark_eV": -0.6}, "Zn 3d": {"electrons_per_atom": 10.0, "centre_eV": -7.33, "lower_mark_eV": -7.7, "upper_mark_eV": -6.9}}, "states_at_the_fermi_level_per_eV_per_atom": 0.5, "mean_states_per_eV_per_atom_in_ranges_from_the_fermi_level": {"−1.5 to 0 eV": 1.42, "−0.3 to 0 eV": 0.66, "0 to 0.3 eV": 0.4, "0 to 1.5 eV": 0.36}, "shares_at_the_fermi_level_percent": {"Ni 3d": 61, "Zn 3d": 1, "the rest": 38}, "states_at_the_fermi_level_per_eV_per_atom_of_its_element": {"Ni 3d": 0.67, "Zn 3d": 0.012}}, "ground_state": {"method": "r²SCAN", "program": "our DFT code", "energy_above_hull_meV_per_atom": 82, "magnetic_order": "none"}, "notes_on_the_results": {"notes": ["Within 1.5 eV of the Fermi level the density of states, per eV and atom and averaged over about 0.1 eV, is highest (2.36) at −0.70 eV. It stays above half of that from −2.58 to −0.53 eV, which reaches beyond those 1.5 eV. Within 1.5 eV of the Fermi level it is lowest (0.20) at the upper end of that range."]}, "run_times": {"this_property": ["Our DFT code, r²SCAN single point with density of states (13 atoms, 9×9×9 k-mesh, 16×16×16 k-mesh for the density of states): 2.1 min on 16 vCPUs (Intel Xeon)."]}}